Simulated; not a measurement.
{"subject": "Diffusion of Zn along the Σ11 (113)[1-10] symmetric tilt boundary of Mo (bcc)", "series": ["Solutes and the host's own atoms diffusing along the Σ11 (113)[1-10] symmetric tilt boundary of Mo (bcc), in which the moving element changes", "Diffusion of Zn along grain boundaries of Mo (bcc), in which the boundary changes", "Diffusion of Zn along the Σ11 (113)[1-10] symmetric tilt boundary of metals, in which the host changes"], "method": "Plane-wave PAW r²SCAN, at a cutoff of 450 eV, with no spin–orbit coupling, zero-point energy, tunnelling or entropy. The periodic cell has 168 sites and one defect, 10.0 Å from its images. Its size is fixed, as are the atoms at its second boundary, 13.6 Å away. The perfect crystal's cell has 128 sites, and meshes that are about as dense. A learned potential proposed the defect's forms and the hops between them, some of several atoms at once, within about 4.5 Å of the boundary. An optimiser of ours then relaxed on r²SCAN's forces the forms that might be lowest, and the forms and saddles of the lowest routes, aiming at 0.03 eV/Å, on 4 k-points and with a Gaussian smearing of 0.25 eV. Those runs had no spin. Hops in which atoms pass from site to site in a ring round the cell were left out. Each relaxed hop was traced from end to end, in steps that move no atom by more than about 1 Å, so a short one may have no points but its ends and its top. No frequencies were calculated. Each energy is a single point on 22 k-points, with a search for lower electronic states, extrapolated from a smearing of 0.15 eV. There the program solves a few k-points and interpolates to the rest, and the search's trials take a coarser mesh. The other methods are such single points on r²SCAN's deciding structures, on 22 k-points, scaled to their own volume of Mo: PBEsol (300 eV, lengths × 0.9932) and RPBE (300 eV, lengths × 1.008). Lengths, charges and moments are r²SCAN's. A route is a chain of hops that carries Zn on without end, at least partly along the named direction, and its migration barrier is its highest point over that defect's lowest form. A guest and its vacancy or extra atom travel together, within about half the cell's width, so routes on which they part are left out. Each activation energy counts from the lowest state in its own cell, so where the boundary binds the mover it can have a higher one than the crystal and still carry more. An activation energy adds the cost of forming that defect from the lowest state of Zn in the same cell, with the host's atoms taken from or given to the perfect crystal.", "known_errors": "In random cases without a gap, a second search, twice as hard and on another potential, changed the easiest direction's value by 0.03 eV on average (2% of the mean value), and by over 0.1 eV in 4 of 32, and the other direction's by 0.02 eV on average (1% of the mean value), and by over 0.1 eV in 3 of 32. In tests, mostly of metals' grain boundaries, a new search in a cell of about twice the area changed the easiest direction's value by 0.15 eV on average (8% of the mean value), and by over 0.1 eV in 7 of 12, and the other direction's by 0.13 eV on average (6% of the mean value), and by over 0.1 eV in 3 of 11. One ordered boundary or interface at 0 K isn't a real one, which is more disordered and has many routes.", "lab_check": "This sort missed its lab check, of activation energies in metals. Differences between guests in one metal were off by 0.41 eV, or 148% of their measured size. Differences between metals' self-diffusion were off by 0.50 eV, or 54% of their measured size. Most guests' measurements are of the triple product, which includes segregation, and were compared with the route's top over the guest in the perfect crystal. The median of three of our higher-energy boundaries stood for a polycrystal. Each was taken in its easiest direction, though a real polycrystal needs the harder ones too.", "clean_boundary": {"method": "r²SCAN", "crystal": "bcc", "sigma": 11, "disorientation_deg": 50.48, "energy_J_m2": 2.032, "excess_volume_A": 0.28, "work_of_separation_J_m2": 4.6, "roomiest_hole_radius_A": 2.22, "roomiest_hole_radius_in_the_bulk_A": 1.76, "repeat_in_coincidence_cells": 1, "found_by": "A search of 5,109 trials on interatomic potentials, ranked by the learned PET-MAD, varied the grains' slide, the boundary's number of atoms and its repeat, at the crystal's composition. r²SCAN relaxed the lowest candidates, and this is the lowest of those that ended soundly, or the simplest that ties with it."}, "in_the_perfect_crystal": [{"defect": "Zn on a site", "searched": {"PET-MAD": {"starts": 5, "forms": 1}, "r²SCAN": {"forms": 1}}, "forms": [{"form": "A", "Zn": {"neighbours_A": {"Mo": [2.76, 2.76, 2.76, 2.76, 2.76, 2.76, 2.76, 2.76, 3.11, 3.11, 3.11, 3.11, 3.11, 3.11]}, "next_atom_beyond_those_A": 4.46, "Voronoi_volume_A3": 15.9, "from_the_nearest_Mo_site_A": 0.0, "Bader_charge_e": -0.15}, "over_the_lowest_form_eV": {"r²SCAN": 0.0}}], "lowest_form_over_the_lowest_state_of_Zn_here_eV": {"r²SCAN": 0.0, "PBEsol": 0.0, "RPBE": 0.0}}, {"defect": "Zn in place of Mo, with one Mo vacancy", "searched": {"PET-MAD": {"starts": 25, "forms": 5, "paths": 11}, "r²SCAN": {"forms": 3, "paths": 3}}, "forms": [{"form": "A", "Zn": {"neighbours_A": {"Mo": [2.72, 2.72, 2.72, 2.78, 2.79, 2.79, 2.9, 3.01, 3.01, 3.01, 3.2, 3.21, 3.21]}, "next_atom_beyond_those_A": 4.3, "Voronoi_volume_A3": 17.6, "from_the_nearest_Mo_site_A": 0.16, "Bader_charge_e": -0.15}, "emptiest_Mo_site_before_it_was_emptied": {"neighbours_A": {"Mo": [2.73, 2.73, 2.73, 2.73, 2.73, 2.73, 2.73, 2.73, 3.15, 3.15, 3.15, 3.15, 3.15, 3.15]}, "next_atom_beyond_those_A": 4.46, "Voronoi_volume_A3": 15.6}, "nearest_atom_to_that_site_now_A": 2.57, "Zn_to_that_A": 2.57, "over_the_lowest_form_eV": {"r²SCAN": 0.0}}, {"form": "B", "Zn": {"neighbours_A": {"Mo": [2.75, 2.75, 2.75, 2.75, 2.76, 2.76, 2.76, 2.76, 3.1, 3.1, 3.1, 3.1, 3.12]}, "next_atom_beyond_those_A": 4.43, "Voronoi_volume_A3": 16.2, "from_the_nearest_Mo_site_A": 0.01, "Bader_charge_e": -0.24}, "emptiest_Mo_site_before_it_was_emptied": {"neighbours_A": {"Mo": [2.73, 2.73, 2.73, 2.73, 2.73, 2.73, 2.73, 2.73, 3.15, 3.15, 3.15, 3.15, 3.15, 3.15]}, "next_atom_beyond_those_A": 4.46, "Voronoi_volume_A3": 15.6}, "nearest_atom_to_that_site_now_A": 2.71, "Zn_to_that_A": 3.14, "over_the_lowest_form_eV": {"r²SCAN": 0.38}}], "lowest_form_over_the_lowest_state_of_Zn_here_eV": {"r²SCAN": 2.88, "PBEsol": 2.82, "RPBE": 2.58}, "main_hops": [{"hop": 1, "between_forms": ["A", "A"], "atoms_that_move_A": [["Zn", 2.4]], "Zn_at_the_top": {"neighbours_A": {"Mo": [2.65, 2.65, 2.65, 2.65, 2.65, 2.65]}, "next_atom_beyond_those_A": 3.39, "Voronoi_volume_A3": 19.3, "Bader_charge_e": -0.09}, "top_over_its_two_ends_eV": {"r²SCAN": [0.5, 0.5]}, "top_over_the_lowest_form_eV": {"r²SCAN": 0.5}}, {"hop": 2, "between_forms": ["A", "B"], "atoms_that_move_A": [["Mo", 2.68]], "Mo_at_the_top": {"neighbours_A": {"Mo": [2.63, 2.63, 2.67, 2.69, 2.7], "Zn": [2.68]}, "next_atom_beyond_those_A": 3.25, "Voronoi_volume_A3": 19.2, "Bader_charge_e": 0.14}, "top_over_its_two_ends_eV": {"r²SCAN": [1.48, 1.1]}, "top_over_the_lowest_form_eV": {"r²SCAN": 1.48}}], "lowest_route_in_any_direction": {"hops_in_a_repeat": 5, "repeat_A": 2.74, "highest_hop": 2, "migration_barrier_eV": {"r²SCAN": 1.48, "PBEsol": 1.36, "RPBE": 1.33}}}, {"defect": "Zn as an interstitial, or on a site beside an interstitial Mo atom", "not_calculated": "The learned potential put this defect's forms, and any routes that it found, over 1 eV above another's."}], "at_the_boundary": [{"defect": "Zn on a site", "searched": {"PET-MAD": {"starts": 34, "forms": 18}, "r²SCAN": {"forms": 1}}, "forms": [{"form": "A", "Zn": {"height_A": 0.15, "neighbours_A": {"Mo": [2.53, 2.56, 2.65, 2.65, 2.66, 2.67, 2.68, 2.83, 2.83, 2.99, 2.99]}, "next_atom_beyond_those_A": 4.16, "Voronoi_volume_A3": 14.6, "from_the_nearest_Mo_site_A": 0.19, "Bader_charge_e": -0.44}, "over_the_lowest_form_eV": {"r²SCAN": 0.0}}], "lowest_form_over_the_lowest_state_of_Zn_here_eV": {"r²SCAN": 0.0, "PBEsol": 0.0, "RPBE": 0.0}}, {"defect": "Zn in place of Mo, with one Mo vacancy", "not_calculated": "The learned potential put this defect's forms, and any routes that it found, over 1 eV above another's."}, {"defect": "Zn as an interstitial, or on a site beside an interstitial Mo atom", "searched": {"PET-MAD": {"starts": 234, "forms": 126, "paths": 1077}, "r²SCAN": {"forms": 20, "paths": 18, "further_tops_looked_at": 33}}, "forms": [{"form": "A", "Zn": {"height_A": 1.03, "neighbours_A": {"Mo": [2.46, 2.47, 2.6, 2.6, 2.64, 2.64, 2.65, 2.73, 2.97]}, "next_atom_beyond_those_A": 3.4, "Voronoi_volume_A3": 14.7, "from_the_nearest_Mo_site_A": 1.4, "Bader_charge_e": -0.42}, "host_atoms_well_off_their_sites": 2, "over_the_lowest_form_eV": {"r²SCAN": 0.0}}, {"form": "B", "Zn": {"height_A": 1.4, "neighbours_A": {"Mo": [2.45, 2.48, 2.6, 2.6, 2.64, 2.65, 2.65, 2.74]}, "next_atom_beyond_those_A": 3.03, "Voronoi_volume_A3": 14.7, "from_the_nearest_Mo_site_A": 1.3, "Bader_charge_e": -0.41}, "Mo_atom_farthest_off_a_site": {"height_A": 0.79, "neighbours_A": {"Mo": [2.45, 2.52, 2.56, 2.7, 2.7, 2.9, 2.98, 2.99, 3.03, 3.03, 3.12]}, "next_atom_beyond_those_A": 3.84, "Voronoi_volume_A3": 15.7, "from_the_nearest_Mo_site_A": 1.42}, "Zn_to_that_A": 5.16, "host_atoms_well_off_their_sites": 3, "over_the_lowest_form_eV": {"r²SCAN": 0.12}}, {"form": "C", "Zn": {"height_A": 0.18, "neighbours_A": {"Mo": [2.46, 2.46, 2.47, 2.51, 2.56, 2.57, 2.83, 2.84]}, "next_atom_beyond_those_A": 3.45, "Voronoi_volume_A3": 14.7, "from_the_nearest_Mo_site_A": 1.62, "Bader_charge_e": -0.51}, "host_atoms_well_off_their_sites": 1, "over_the_lowest_form_eV": {"r²SCAN": 0.21}}, {"form": "D", "Zn": {"height_A": 1.46, "neighbours_A": {"Mo": [2.33, 2.43, 2.57, 2.57, 2.64, 2.64]}, "next_atom_beyond_those_A": 3.04, "Voronoi_volume_A3": 14.9, "from_the_nearest_Mo_site_A": 1.07, "Bader_charge_e": -0.4}, "Mo_atom_farthest_off_a_site": {"height_A": 0.86, "neighbours_A": {"Zn": [2.33], "Mo": [2.44, 2.63, 2.63, 2.72, 2.8, 2.97]}, "next_atom_beyond_those_A": 3.01, "Voronoi_volume_A3": 15.7, "from_the_nearest_Mo_site_A": 1.27}, "Zn_to_that_A": 2.33, "host_atoms_well_off_their_sites": 1, "over_the_lowest_form_eV": {"r²SCAN": 0.39}}, {"form": "E", "Zn": {"height_A": 1.48, "neighbours_A": {"Mo": [2.66, 2.67, 2.67, 2.7, 2.71, 2.73, 2.77, 2.82, 2.9, 2.94, 3.11, 3.11, 3.33, 3.33]}, "next_atom_beyond_those_A": 4.3, "Voronoi_volume_A3": 15.3, "from_the_nearest_Mo_site_A": 0.02, "Bader_charge_e": -0.19}, "Mo_atom_farthest_off_a_site": {"height_A": 0.42, "neighbours_A": {"Mo": [2.46, 2.51, 2.57, 2.71, 2.71, 2.86, 3.0, 3.0, 3.03, 3.03, 3.1]}, "next_atom_beyond_those_A": 3.85, "Voronoi_volume_A3": 15.8, "from_the_nearest_Mo_site_A": 1.33}, "Zn_to_that_A": 4.3, "host_atoms_well_off_their_sites": 3, "over_the_lowest_form_eV": {"r²SCAN": 0.79}}, {"form": "F", "Zn": {"height_A": 1.77, "neighbours_A": {"Mo": [2.61, 2.67, 2.69, 2.72, 2.78, 2.79, 2.81, 2.88, 2.96, 3.13, 3.14, 3.16, 3.17]}, "next_atom_beyond_those_A": 3.88, "Voronoi_volume_A3": 15.9, "from_the_nearest_Mo_site_A": 0.17, "Bader_charge_e": -0.25}, "Mo_atom_farthest_off_a_site": {"height_A": 0.21, "neighbours_A": {"Mo": [2.41, 2.6, 2.6, 2.61, 2.65, 2.71, 2.8]}, "next_atom_beyond_those_A": 3.13, "Voronoi_volume_A3": 16.0, "from_the_nearest_Mo_site_A": 1.24}, "Zn_to_that_A": 4.28, "host_atoms_well_off_their_sites": 2, "over_the_lowest_form_eV": {"r²SCAN": 1.35}}, {"form": "G", "Zn": {"height_A": 1.88, "neighbours_A": {"Mo": [2.63, 2.65, 2.69, 2.72, 2.72, 2.73, 2.87, 2.87, 3.02, 3.04, 3.04, 3.11, 3.37, 3.38]}, "next_atom_beyond_those_A": 4.3, "Voronoi_volume_A3": 15.6, "from_the_nearest_Mo_site_A": 0.22, "Bader_charge_e": -0.2}, "Mo_atom_farthest_off_a_site": {"height_A": 1.12, "neighbours_A": {"Mo": [2.44, 2.49, 2.6, 2.61, 2.61, 2.69, 2.69, 2.88, 3.08]}, "next_atom_beyond_those_A": 3.26, "Voronoi_volume_A3": 14.9, "from_the_nearest_Mo_site_A": 1.31}, "Zn_to_that_A": 4.9, "host_atoms_well_off_their_sites": 3, "over_the_lowest_form_eV": {"r²SCAN": 1.41}}], "lowest_form_over_the_lowest_state_of_Zn_here_eV": {"r²SCAN": 0.72, "PBEsol": 0.69, "RPBE": 0.67}, "main_hops": [{"hop": 1, "between_forms": ["D", "C"], "atoms_that_move_A": [["Zn", 2.09], ["Mo", 1.36]], "Zn_at_the_top": {"height_A": 0.97, "neighbours_A": {"Mo": [2.32, 2.43, 2.52, 2.61, 2.73, 2.74]}, "next_atom_beyond_those_A": 3.03, "Voronoi_volume_A3": 15.6, "Bader_charge_e": -0.32}, "top_over_its_two_ends_eV": {"r²SCAN": [0.52, 0.7]}, "top_over_the_lowest_form_eV": {"r²SCAN": 0.9}}, {"hop": 2, "between_forms": ["B", "E"], "atoms_that_move_A": [["Mo", 1.43], ["Mo", 1.41], ["Mo", 1.37], ["Zn", 1.29], ["Mo", 1.22], ["Mo", 1.21]], "Zn_at_the_top": {"height_A": 1.5, "neighbours_A": {"Mo": [2.64, 2.65, 2.68, 2.68, 2.69, 2.7, 2.71, 2.88, 2.92, 3.12, 3.12, 3.31, 3.32, 3.44]}, "next_atom_beyond_those_A": 4.3, "Voronoi_volume_A3": 15.6, "Bader_charge_e": -0.21}, "top_over_its_two_ends_eV": {"r²SCAN": [1.88, 1.2]}, "top_over_the_lowest_form_eV": {"r²SCAN": 1.99}}, {"hop": 3, "between_forms": ["G", "F"], "atoms_that_move_A": [["Mo", 1.45], ["Mo", 1.42], ["Mo", 1.29], ["Mo", 1.18]], "Mo_at_the_top": {"height_A": 1.24, "neighbours_A": {"Mo": [2.43, 2.55, 2.66, 2.77, 2.79, 2.84, 2.87, 2.97, 2.99]}, "next_atom_beyond_those_A": 3.29, "Voronoi_volume_A3": 16.3, "Bader_charge_e": -0.06}, "top_over_its_two_ends_eV": {"r²SCAN": [0.83, 0.88]}, "top_over_the_lowest_form_eV": {"r²SCAN": 2.24}}], "lowest_route_along_[1-10]": {"hops_in_a_repeat": 3, "repeat_A": {"[1-10]": 4.46, "[33-2]": 0.0}, "highest_hop": 1, "migration_barrier_eV": {"r²SCAN": 0.9, "PBEsol": 0.89, "RPBE": 0.83}}, "lowest_route_along_[33-2]": {"hops_in_a_repeat": 11, "repeat_A": {"[1-10]": 2.23, "[33-2]": 7.39}, "highest_hop": 3, "migration_barrier_eV": {"r²SCAN": 2.24, "PBEsol": 2.11, "RPBE": 2.0}}}], "result": {"in the perfect crystal": {"carried_in_r²SCAN_by": "Zn in place of Mo, with one Mo vacancy", "activation_energy_eV": {"r²SCAN": 4.35, "PBEsol": 4.18, "RPBE": 3.92}}, "along [1-10]": {"carried_in_r²SCAN_by": "Zn as an interstitial, or on a site beside an interstitial Mo atom", "activation_energy_eV": {"r²SCAN": 1.63, "PBEsol": 1.57, "RPBE": 1.5}}, "along [33-2]": {"carried_in_r²SCAN_by": "Zn as an interstitial, or on a site beside an interstitial Mo atom", "activation_energy_eV": {"r²SCAN": 2.96, "PBEsol": 2.8, "RPBE": 2.67}}, "segregation_energy_eV_negative_if_bound": {"r²SCAN": -0.72, "PBEsol": -0.58, "RPBE": -0.54}, "easiest_top_over_the_lowest_state_in_the_perfect_crystal_eV": {"r²SCAN": 0.91, "PBEsol": 1.0, "RPBE": 0.96}, "easiest_direction_less_the_perfect_crystal_eV": {"r²SCAN": -2.72, "PBEsol": -2.61, "RPBE": -2.42}, "agreement": "The methods agree on the sign. In r²SCAN, PBEsol and RPBE the activation energy is lower along the boundary. They span 0.30 eV, or 11% of the largest.", "with_the_segregation_energy_counted": {"about": "That difference plus the segregation energy is the change in the activation energy of the flux of Zn, while it's dilute and in equilibrium with the perfect crystal. A strongly bound one soon fills its sites, and then gains less.", "easiest_direction_less_the_perfect_crystal_eV": {"r²SCAN": -3.44, "PBEsol": -3.18, "RPBE": -2.95}, "agreement": "The methods agree on the sign. In r²SCAN, PBEsol and RPBE that flux has a lower activation energy along the boundary. They span 0.49 eV, or 14% of the largest."}, "log10_rates": {"about": "The common logarithm of (kT/h) exp(−E/kT), per second, with that activation energy as E. The prefactor is assumed, and entropies and correlation are left out, so it may be off by a few powers of ten.", "at_100_C": {"easiest direction": {"r²SCAN": -9.1, "PBEsol": -8.3, "RPBE": -7.4, "spread": 1.7}, "perfect crystal": {"r²SCAN": -45.9, "PBEsol": -43.6, "RPBE": -40.1, "spread": 5.8}}, "at_400_C": {"easiest direction": {"r²SCAN": 0.9, "PBEsol": 1.4, "RPBE": 1.9, "spread": 1.0}, "perfect crystal": {"r²SCAN": -19.4, "PBEsol": -18.1, "RPBE": -16.2, "spread": 3.2}}}}, "structures": {"of": "Zn as an interstitial, or on a site beside an interstitial Mo atom, at the boundary, relaxed in r²SCAN", "cell_A": [[6.6838, 7.3892, 0.0], [-6.6838, 7.3892, 0.0], [0.0, 0.0, 27.1508]], "boundary_at_z_A": 13.58, "symbols": "Mo Mo Mo Mo Mo Mo Mo Mo Mo Mo Mo Mo Mo Mo Mo Mo Mo Mo Mo Mo Mo Mo Mo Mo Mo Mo Mo Mo Mo Mo Mo Mo Mo Mo Mo Mo Mo Mo Mo Mo Mo Mo Mo Mo Mo Mo Mo Mo Mo Mo Mo Mo Mo Mo Mo Mo Mo Mo Mo Mo Mo Mo Mo Mo Mo Mo Mo Mo Mo Mo Mo Mo Mo Mo Mo Mo Mo Mo Mo Mo Mo Mo Mo Mo Mo Mo Mo Mo Mo Mo Mo Mo Mo Mo Mo Mo Mo Mo Mo Mo Mo Mo Mo Mo Mo Mo Mo Mo Mo Mo Mo Mo Mo Mo Mo Mo Mo Mo Mo Mo Mo Mo Mo Mo Mo Mo Mo Mo Mo Mo Mo Mo Mo Mo Mo Mo Mo Mo Mo Mo Mo Mo Mo Mo Mo Mo Mo Mo Mo Mo Mo Mo Mo Mo Mo Mo Mo Mo Mo Mo Mo Mo Mo Mo Mo Mo Mo Mo Zn", "lowest_form_A": [[-1.11, 7.18, 0.16], [-1.11, 4.39, 0.2], [3.34, 1.75, 0.41], [1.11, 6.43, 1.46], [1.11, 3.72, 1.67], [1.11, 1.04, 25.18], [1.11, 3.63, 25.9], [1.11, 6.36, 26.04], [-3.34, 14.56, 0.16], [-3.34, 11.78, 0.2], [1.11, 9.14, 0.41], [-1.11, 13.82, 1.46], [-1.11, 11.11, 1.67], [-1.11, 8.43, 25.18], [-1.11, 11.02, 25.9], [-1.11, 13.75, 26.04], [1.11, 14.56, 0.16], [1.11, 11.78, 0.2], [5.57, 9.14, 0.41], [3.34, 13.82, 1.46], [3.34, 11.11, 1.67], [3.34, 8.43, 25.18], [3.34, 11.02, 25.9], [3.34, 13.75, 26.04], [1.11, 1.14, 2.27], [-1.11, 5.73, 2.74], [3.34, 3.09, 3.08], [3.34, 0.42, 3.64], [1.11, 5.07, 4.14], [1.12, 2.44, 4.55], [-1.11, 7.12, 5.07], [-1.11, 4.44, 5.54], [3.34, 1.78, 5.98], [1.12, 6.47, 6.47], [1.12, 3.78, 6.95], [1.12, 1.12, 7.39], [-1.1, 5.78, 7.91], [3.34, 3.12, 8.38], [3.36, 0.44, 8.81], [1.11, 5.11, 9.31], [1.12, 2.46, 9.76], [-1.11, 7.15, 10.19], [-0.98, 4.42, 11.0], [3.36, 1.77, 11.15], [1.12, 6.55, 11.43], [1.12, 4.77, 13.14], [3.35, 0.32, 13.68], [3.42, 3.0, 13.85], [-1.23, 5.64, 14.16], [1.12, 0.94, 14.94], [1.12, 3.61, 15.39], [1.12, 6.24, 15.89], [3.33, 1.61, 16.36], [-1.13, 4.28, 16.73], [-1.12, 6.95, 17.26], [1.12, 2.28, 17.74], [1.12, 4.95, 18.2], [3.34, 0.26, 18.68], [3.34, 2.95, 19.16], [-1.11, 5.62, 19.61], [1.12, 0.93, 20.09], [1.12, 3.62, 20.57], [1.12, 6.31, 21.05], [3.34, 1.62, 21.53], [-1.11, 4.29, 21.99], [-1.11, 6.97, 22.44], [1.11, 2.3, 22.95], [1.11, 4.92, 23.4], [3.34, 0.3, 23.84], [3.34, 2.97, 24.48], [-1.11, 5.61, 24.78], [-1.11, 8.53, 2.28], [-3.34, 13.12, 2.74], [1.11, 10.48, 3.08], [1.12, 7.82, 3.64], [-1.12, 12.46, 4.14], [-1.11, 9.82, 4.56], [-3.34, 14.51, 5.07], [-3.34, 11.83, 5.54], [1.12, 9.17, 5.98], [-1.12, 13.86, 6.47], [-1.11, 11.17, 6.96], [-1.11, 8.5, 7.42], [-3.35, 13.17, 7.92], [1.12, 10.54, 8.39], [1.12, 7.89, 8.79], [-1.14, 12.51, 9.35], [-1.13, 9.91, 9.81], [-3.35, 14.54, 10.19], [-3.47, 11.81, 11.0], [1.12, 9.27, 11.17], [-1.25, 13.75, 11.57], [-1.14, 11.18, 12.34], [-1.09, 8.48, 12.45], [1.12, 7.62, 13.71], [1.11, 10.33, 13.83], [-3.23, 13.02, 14.16], [-1.11, 8.32, 15.05], [-1.12, 10.99, 15.32], [-1.1, 13.64, 15.84], [1.12, 8.99, 16.37], [-3.33, 11.67, 16.73], [-3.34, 14.34, 17.26], [-1.11, 9.67, 17.76], [-1.11, 12.34, 18.19], [1.12, 7.64, 18.69], [1.12, 10.33, 19.17], [-3.34, 13.01, 19.61], [-1.12, 8.31, 20.09], [-1.11, 11.01, 20.57], [-1.11, 13.7, 21.05], [1.12, 9.01, 21.52], [-3.34, 11.68, 21.99], [-3.34, 14.36, 22.44], [-1.12, 9.69, 22.95], [-1.12, 12.32, 23.4], [1.11, 7.69, 23.84], [1.11, 10.36, 24.48], [-3.34, 13.0, 24.78], [3.34, 8.53, 2.28], [1.11, 13.12, 2.74], [5.57, 10.48, 3.08], [5.57, 7.81, 3.64], [3.34, 12.46, 4.14], [3.34, 9.82, 4.56], [1.11, 14.51, 5.06], [1.12, 11.83, 5.53], [5.57, 9.17, 5.98], [3.35, 13.86, 6.47], [3.34, 11.17, 6.96], [3.34, 8.5, 7.42], [1.12, 13.18, 7.91], [5.57, 10.51, 8.38], [5.56, 7.83, 8.81], [3.37, 12.51, 9.35], [3.36, 9.91, 9.81], [1.12, 14.55, 10.09], [1.12, 11.91, 10.92], [5.56, 9.16, 11.15], [3.48, 13.74, 11.57], [3.36, 11.18, 12.34], [3.32, 8.48, 12.45], [5.56, 7.71, 13.68], [5.5, 10.39, 13.85], [1.12, 12.85, 14.47], [3.34, 8.32, 15.05], [3.35, 10.99, 15.32], [3.34, 13.64, 15.84], [5.58, 9.0, 16.36], [1.12, 11.65, 16.75], [1.12, 14.34, 17.27], [3.34, 9.67, 17.76], [3.34, 12.34, 18.19], [5.57, 7.64, 18.68], [5.57, 10.34, 19.16], [1.12, 13.01, 19.6], [3.34, 8.31, 20.09], [3.34, 11.01, 20.57], [3.34, 13.7, 21.05], [5.57, 9.01, 21.53], [1.11, 11.68, 22.0], [1.11, 14.36, 22.44], [3.34, 9.69, 22.95], [3.34, 12.32, 23.4], [5.57, 7.69, 23.84], [5.57, 10.36, 24.48], [1.12, 13.01, 24.78], [1.12, 2.28, 12.54], [1.12, -0.37, 12.54]], "top_of_the_easiest_route_A": [[-1.11, 7.18, 0.16], [-1.11, 4.39, 0.2], [3.34, 1.75, 0.41], [1.11, 6.43, 1.46], [1.11, 3.72, 1.67], [1.11, 1.04, 25.18], [1.11, 3.63, 25.9], [1.11, 6.36, 26.04], [-3.34, 14.56, 0.16], [-3.34, 11.78, 0.2], [1.11, 9.14, 0.41], [-1.11, 13.82, 1.46], [-1.11, 11.11, 1.67], [-1.11, 8.43, 25.18], [-1.11, 11.02, 25.9], [-1.11, 13.75, 26.04], [1.11, 14.56, 0.16], [1.11, 11.78, 0.2], [5.57, 9.14, 0.41], [3.34, 13.82, 1.46], [3.34, 11.11, 1.67], [3.34, 8.43, 25.18], [3.34, 11.02, 25.9], [3.34, 13.75, 26.04], [1.1, 1.14, 2.27], [-1.13, 5.72, 2.74], [3.32, 3.08, 3.08], [3.31, 0.41, 3.64], [1.08, 5.06, 4.14], [1.08, 2.42, 4.56], [-1.16, 7.1, 5.05], [-1.16, 4.42, 5.53], [3.29, 1.76, 5.98], [1.06, 6.44, 6.47], [1.06, 3.76, 6.95], [1.05, 1.08, 7.4], [-1.18, 5.76, 7.9], [3.27, 3.1, 8.37], [3.26, 0.43, 8.8], [1.04, 5.09, 9.34], [1.04, 2.48, 9.78], [-1.23, 7.11, 10.22], [-1.23, 4.4, 10.76], [3.26, 1.83, 11.16], [1.02, 6.37, 11.59], [1.04, 3.8, 12.34], [1.03, 1.08, 12.43], [3.29, 0.36, 13.74], [3.35, 3.05, 13.79], [-1.89, 5.8, 12.9], [1.14, 0.96, 15.04], [1.26, 3.59, 15.36], [1.35, 6.34, 16.06], [3.44, 1.65, 16.36], [-1.02, 4.28, 16.79], [-1.02, 6.97, 17.29], [1.21, 2.32, 17.76], [1.21, 4.97, 18.24], [3.42, 0.29, 18.68], [3.42, 2.97, 19.16], [-1.05, 5.65, 19.62], [1.17, 0.95, 20.08], [1.17, 3.64, 20.58], [1.17, 6.33, 21.06], [3.39, 1.64, 21.53], [-1.07, 4.31, 21.99], [-1.08, 6.98, 22.45], [1.15, 2.31, 22.95], [1.14, 4.94, 23.4], [3.36, 0.31, 23.84], [3.36, 2.98, 24.48], [-1.1, 5.62, 24.78], [-1.13, 8.52, 2.27], [-3.36, 13.11, 2.74], [1.09, 10.47, 3.08], [1.08, 7.8, 3.65], [-1.15, 12.44, 4.13], [-1.15, 9.8, 4.56], [-3.38, 14.49, 5.06], [-3.39, 11.81, 5.53], [1.06, 9.14, 5.98], [-1.17, 13.83, 6.46], [-1.17, 11.14, 6.95], [-1.18, 8.46, 7.42], [-3.41, 13.15, 7.92], [1.04, 10.47, 8.37], [1.03, 7.8, 8.83], [-1.2, 12.47, 9.33], [-1.19, 9.85, 9.78], [-3.42, 14.48, 10.23], [-3.42, 11.84, 10.89], [1.03, 9.14, 11.16], [-1.18, 13.75, 11.57], [-1.15, 11.19, 12.3], [-1.17, 8.51, 12.46], [1.12, 7.6, 13.77], [1.11, 10.36, 13.76], [-3.34, 13.01, 13.96], [-1.06, 8.29, 15.07], [-1.06, 11.06, 15.23], [-1.04, 13.66, 15.89], [1.19, 9.09, 16.35], [-3.23, 11.69, 16.7], [-3.24, 14.4, 17.3], [-1.03, 9.72, 17.74], [-1.04, 12.37, 18.16], [1.19, 7.71, 18.73], [1.18, 10.38, 19.15], [-3.27, 13.03, 19.61], [-1.05, 8.34, 20.08], [-1.06, 11.03, 20.57], [-1.06, 13.72, 21.05], [1.16, 9.04, 21.54], [-3.3, 11.7, 21.99], [-3.3, 14.37, 22.45], [-1.08, 9.7, 22.95], [-1.09, 12.33, 23.4], [1.13, 7.7, 23.84], [1.13, 10.37, 24.49], [-3.33, 13.01, 24.78], [3.32, 8.52, 2.28], [1.1, 13.11, 2.74], [5.55, 10.47, 3.08], [5.54, 7.8, 3.65], [3.31, 12.44, 4.13], [3.3, 9.8, 4.56], [1.07, 14.49, 5.05], [1.07, 11.8, 5.53], [5.52, 9.14, 5.98], [3.29, 13.84, 6.46], [3.28, 11.14, 6.94], [3.28, 8.45, 7.42], [1.04, 13.14, 7.89], [5.5, 10.48, 8.36], [5.5, 7.8, 8.82], [3.24, 12.46, 9.27], [3.25, 9.81, 9.77], [0.99, 14.52, 10.18], [1.02, 11.79, 10.85], [5.49, 9.16, 11.17], [3.05, 13.82, 11.46], [3.23, 11.06, 12.24], [3.28, 8.37, 12.47], [5.58, 7.57, 13.73], [5.56, 10.3, 13.77], [1.25, 13.0, 13.9], [3.4, 8.38, 15.05], [3.42, 11.09, 15.22], [3.42, 13.67, 15.87], [5.64, 9.05, 16.35], [1.19, 11.71, 16.65], [1.2, 14.36, 17.24], [3.41, 9.74, 17.74], [3.41, 12.37, 18.17], [5.64, 7.69, 18.68], [5.64, 10.37, 19.16], [1.18, 13.03, 19.59], [3.4, 8.35, 20.09], [3.39, 11.04, 20.57], [3.39, 13.72, 21.04], [5.62, 9.03, 21.54], [1.15, 11.7, 21.98], [1.15, 14.37, 22.44], [3.37, 9.71, 22.95], [3.37, 12.33, 23.4], [5.59, 7.7, 23.84], [5.58, 10.37, 24.49], [1.13, 13.01, 24.78], [-0.3, 5.39, 14.55]]}, "run_times": ["search for forms and paths on the learned potential PET-MAD, 22 runs (127 to 169 atoms): 1 to 3,545 s each on 8 vCPUs (AMD EPYC, AMD EPYC 9755, Intel Xeon).", "search for forms and paths on the learned potential PET-MAD, 3 runs (167 to 169 atoms): 41 to 10,009 s each on 16 vCPUs (AMD EPYC 9755, Intel Xeon Platinum 8375C).", "force constants on the learned potential PET-MAD, from which DFT's optimiser starts, 14 runs (168 to 169 atoms): 54 to 309 s each on 8 vCPUs (AMD EPYC 9755).", "r²SCAN relaxations of forms, paths and saddles in the DFT code, 18 runs (168 to 169 atoms): 12 to 181 s each on one H100.", "r²SCAN single point, with a search for lower electronic states, in the DFT code, 16 runs (127 to 169 atoms): 32 to 51 s each on one H100.", "PBEsol stresses of the perfect crystal, for its lattice, in the DFT code (1 atoms): 5 s on 16 vCPUs (AMD EPYC).", "PBEsol single point, with a search for lower electronic states, in the DFT code, 7 runs (127 to 169 atoms): 22 to 24 s each on one H100.", "RPBE stresses of the perfect crystal, for its lattice, in the DFT code (1 atoms): 4 s on 16 vCPUs (AMD EPYC).", "RPBE single point, with a search for lower electronic states, in the DFT code, 7 runs (127 to 169 atoms): 17 to 26 s each on one H100.", "r²SCAN single point, with a search for lower electronic states, in the DFT code (168 atoms): 50 s on one H200.", "PBEsol single point, with a search for lower electronic states, in the DFT code (168 atoms): 21 s on one H200.", "RPBE single point, with a search for lower electronic states, in the DFT code (168 atoms): 23 s on one H200.", "r²SCAN relaxations of forms, paths and saddles in the DFT code, 7 runs (127 to 128 atoms): 425 to 1,130 s each on 8 vCPUs (AMD EPYC 9755).", "r²SCAN single point, with a search for lower electronic states, in the DFT code (128 atoms): 265 s on 16 vCPUs (AMD EPYC).", "PBEsol single point, with a search for lower electronic states, in the DFT code (128 atoms): 143 s on 16 vCPUs (AMD EPYC).", "RPBE single point, with a search for lower electronic states, in the DFT code (128 atoms): 108 s on 16 vCPUs (AMD EPYC)."]}